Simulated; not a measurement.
{"formula": "Y2Co2SiC", "space_group": "Immm", "property": "magnetocrystalline anisotropy and orbital moments", "method": {"name": "r²SCAN with spin–orbit coupling, in the projected form, by second variation, summed by tetrahedra", "program": "dft", "known_error": "On 20 ferromagnetic metals in our tests, given their measured structures and orders, it had the measured easy direction for 16 and the anisotropy constant within a factor of two for 10, but another order can reverse its sign. r²SCAN has no unique form for spins that can tilt. On 60 random magnets with small cells, in the DFT code but with smearing, older PAW data and coarser k-meshes, the spin–orbit part in its multicollinear form, which we trust less, differed from the projected form's by a median of 21%, and had the other sign for 6. In the projected form, second variation came within 10% of self-consistent runs for 56 of the 58 of those that had both."}, "notes": ["In the calculated order, spins are opposed in all of the Co–Co pairs at 2.54 Å and in none at 3.55 Å. The real crystal's pattern can be another.", "The anisotropy is for 0 K, and includes the dipolar energy. We haven't tested the orbital moments against measurements.", "The remaining notes are on the crystal's structure and ground state.", "r²SCAN can give a metal moments that are too large, or that the real one lacks, and can choose the wrong order."], "structure": {"cell": {"a": 3.781, "b": 6.089, "c": 8.601}, "sites": [["Y", "4i", 0, 0, 0.3074], ["Co", "4g", 0, 0.2085, 0], ["Si", "2b", 0, 0.5, 0.5], ["C", "2d", 0.5, 0, 0.5]], "relaxed_in": "r²SCAN", "starting_structure": "a calculated one, made by putting other elements into a structure from the Materials Project or the Crystallography Open Database and relaxing it with the learned potential PET-OMat"}, "values": {"anisotropy_constant_MJ_per_m3": 0.32, "anisotropy_energy_meV_per_magnetic_atom": 0.098, "easy_axis": "[4 −3 0]", "hard_axis": "c", "direction_is_clear_of_the_k_point_error": true, "orbital_moments_μB": {"spins along [4 −3 0]": {"Co": 0.042}, "spins along [210]": {"Co": 0.036}}}, "ground_state": {"method": "r²SCAN", "program": "dft", "energy_above_hull_meV_per_atom": 0, "magnetic_order": "antiferromagnetic"}, "notes_on_the_results": {"notes": ["Spin–orbit coupling is added to the collinear state by second variation. In r²SCAN the spin moments within atomic spheres are Co ±0.84, C ±0.07 μB.", "The easiest direction is [4 −3 0]. Spins along [210] cost 0.098 meV per magnetic atom more, and along c, the hardest, 0.111. The barrier between the first two is K = 0.316 MJ/m³, to within about 0.004 from the k-points and how they are summed. The order has less symmetry than the crystal, and this is for the domain whose spins are reversed by the shortest step along [1 −1 1] and kept by that along [111].", "In meV per magnetic atom, the energy along [210] less that along [4 −3 0] is made of +0.095 from spin–orbit coupling in second variation with smearing, +0.002 from removing the smearing and +0.000 from the dipolar fields between the atoms (without a sample's shape). Half the change in each element's spin–orbit energy is Y +0.031, Co +0.063, Si +0.001, C +0.000. That splits what two elements cause together equally between them, and would add up to the first part if second order were exact.", "Orbital moments are means over a site's atoms, projected on orthogonalised (Löwdin) atomic orbitals, in second variation, and positive where parallel to the atom's spin.", "The dipolar part is summed over the spin density of the run without spin–orbit coupling. It leaves out each atom's field on itself, taking an atom to be all the points that lie nearest to it.", "In its projected form, r²SCAN sees the spin density only along the direction that is being tested, so a tilt of the spins away from that direction has no exchange field.", "The finest k-mesh has 1,440 points. The directions' energies are summed on it by tetrahedra, which have no smearing but converge more slowly with the k-mesh. The density, the spin and orbital moments and the elements' shares have a Gaussian smearing of 0.1 eV. The PAW data and the cutoff, of 561 eV, are the defaults of the DFT code."]}, "run_times": {"this_property": ["r²SCAN single point (12 atoms, 180 k-points, spin-polarised): 1.9 min on 4 vCPUs (Intel Xeon).", "NumPy and SciPy, dipolar sum over the spin density: 15 s on 4 vCPUs (Intel Xeon).", "r²SCAN single point with force-theorem magnetic anisotropy, continued from the converged state (12 atoms, 180 k-points, 1,440-point k-mesh for the non-self-consistent bands, spin-polarised): 14 min on 4 vCPUs (Intel Xeon).", "Together these used 65 vCPU-minutes."]}}